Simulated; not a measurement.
{"formula": "Na3CoH6", "space_group": "Pnma", "property": "relaxed structure and formation energy", "method": {"name": "r²SCAN", "program": "dft", "known_error": "On compounds other than oxides and halides in our tests, it missed measured formation enthalpies by 0.06 eV per atom and volumes by 1.6% on average. Its competing phases and elements may have used any of our builds. Put on one zero, their energies agreed within 0.13 meV per atom in nine of ten, but about one magnetic run in fifty ended in another state."}, "notes": ["A learned potential took the relaxation's first steps, and DFT finished it. No distortion of lower symmetry was looked for, except any that an order of spins or orbitals brings, so the crystal may be unstable against one.", "The hull is built from a list of measured and predicted phases of these elements, in the same method. Most of those were relaxed by a learned potential and then loosely by DFT, which in a few left the potential's cell as it was.", "In our tests the cohesive energies of 22 transition metals missed by 0.4 eV per atom on average, and a compound carries its elements' errors in proportion.", "The formation energy leaves out zero-point energy, which matters with so much hydrogen.", "A label such as Na1 counts that element's sites, in the structure's order.", "The formation energy is relative to bcc Na, ferromagnetic fcc Co (lower in r²SCAN than its usual form) and H₂ molecules.", "Our list of phases has no other structure of this formula, so none was compared.", "The gap in r²SCAN is typically 20 to 30% too narrow, by our tests."], "structure": {"cell": {"a": 8.99, "b": 5.051, "c": 9.288}, "sites": [["Na", "4c", 0.0446, 0.25, 0.1269], ["Na", "4c", 0.2175, 0.25, 0.7508], ["Na", "4c", 0.3969, 0.25, 0.0335], ["Co", "4c", 0.2214, 0.25, 0.3994], ["H", "4c", 0.1315, 0.25, 0.5384], ["H", "4c", 0.3064, 0.25, 0.2554], ["H", "8d", 0.1132, 0.0402, 0.3404], ["H", "8d", 0.1746, 0.5304, 0.9605]], "relaxed_in": "r²SCAN", "before_relaxation": {"source": "a calculated one from the Open Quantum Materials Database", "space_group": "Pnma", "cell": {"a": 8.852, "b": 4.978, "c": 9.187}, "sites": [["Na", "4c", 0.0453, 0.25, 0.1251], ["Na", "4c", 0.217, 0.25, 0.7497], ["Na", "4c", 0.3951, 0.25, 0.0346], ["Co", "4c", 0.2214, 0.25, 0.4], ["H", "4c", 0.1285, 0.25, 0.5401], ["H", "4c", 0.3083, 0.25, 0.2544], ["H", "8d", 0.1101, 0.0379, 0.3398], ["H", "8d", 0.1728, 0.5271, 0.9627]]}}, "values": {"formation_energy_eV_per_atom": -0.31, "energy_above_hull_meV_per_atom": 0, "cohesive_energy_eV_per_atom": 2.51, "band_gap_eV": 2.52, "gap_is_direct": true, "least_direct_gap_eV": 2.52, "density_g_per_cm3": 2.11, "volume_Å3_per_atom": 10.54, "magnetic_order": "none", "dimensions_of_bonding": 3, "is_polar": false, "nearest_neighbours_Å": {"Co–H": 1.52, "Na–H": 2.12}, "neighbours": {"Na1": "8 H (2 at 2.33, 5 at 2.40 and 1 at 2.64 Å)", "Na2": "7 H at 2.12 to 2.54 Å", "Na3": "10 H at 2.21 to 2.54 Å", "Co": "6 H (1 at 1.52, 3 at 1.54 and 2 at 1.56 Å) [CoH₆ octahedron]", "H1": "1 Co at 1.52 Å and 4 Na (1 at 2.12, 1 at 2.21 and 2 at 2.54 Å)", "H2": "1 Co at 1.54 Å and 5 Na at 2.22 to 2.64 Å", "H3 and H4": "1 Co at 1.54 to 1.56 Å and 4 Na at 2.27 to 2.54 Å"}, "shortest_distances_of_other_pairs_Å": {"Na–Co": 2.92, "Na–Na": 3.08}, "lowest_mixture_of_other_formulas": [{"formula": "NaCoH3", "space_group": "P6_3/mmc", "share_of_atoms": 0.5, "formation_energy_eV_per_atom": -0.197, "structure_is_from": "OQMD"}, {"formula": "NaH", "space_group": "Fm-3m", "share_of_atoms": 0.4, "formation_energy_eV_per_atom": -0.288, "structure_is_from": "the Materials Project"}, {"formula": "H2", "share_of_atoms": 0.1}], "energy_above_that_mixture_meV_per_atom": -96}, "notes_on_the_results": {"notes": ["Through its 8 H, Na1 shares faces with 2 Na and 2 Co, edges with 7 Na, and corners with 6 Na and 2 Co. Through its 7 H, Na2 shares faces with 1 Na and 2 Co, edges with 7 Na, and corners with 5 Na and 1 Co. Through its 10 H, Na3 shares faces with 5 Na and 3 Co, edges with 2 Na, and corners with 9 Na and 1 Co. Through its 6 H, Co shares faces with 7 Na, and corners with 4 Na.", "The relaxed crystal is itself among the listed phases, one from OQMD.", "No moments survive from a start with parallel spins.", "The band gap is direct, at a point near k = (0.04, 0.44, 0.04). The valence bands are as high at Γ, to within 0.01 eV. Here k is in the reciprocal axes of the conventional cell."]}, "run_times": {"relaxation_and_ground_state": ["The learned potential PET-OMat, first guess at the structure, which DFT may not use (40 atoms): 12 s on 4 vCPUs (AMD EPYC).", "r²SCAN single point, 2 runs (40 atoms): 8 s (24 k-points, spin-polarised) and 12 s (90 k-points) on 16 vCPUs (Intel Xeon).", "r²SCAN relaxation (40 atoms, 24 k-points, 4 steps): 17 s on 16 vCPUs (Intel Xeon).", "r²SCAN single point with band energies, 2 runs (40 atoms, 24 k-points): 7 s (bands at 26 k-points) and 10 s (bands at 36 k-points) on 16 vCPUs (Intel Xeon).", "Together these used 15 vCPU-minutes."]}}